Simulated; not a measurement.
{"formula": "TlHgAuS2", "space_group": "P2/c", "property": "electric field gradients and quadrupole couplings", "method": {"name": "r²SCAN+rVV10", "program": "dft", "known_error": "These runs use's own PAW data, which differ from the ground state's."}, "notes": ["The gradients are for atoms at rest. Vzz is the tensor's principal value of largest size. A coupling is the size of eQVzz/h, for the isotope's tabulated quadrupole moment Q (Stone, IAEA, INDC(NDS)-0833, 2021).", "Spin–orbit coupling is left out, which can move the gradients at and beside Tl, Hg and Au. In our tests it moved some heavy elements' by next to nothing, and Bi's in Bi₂Se₃ by over half.", "We haven't compared a gradient at Tl and Hg with measurement, so the known error doesn't cover it.", "The remaining notes are on the crystal's structure and ground state.", "Without spin–orbit coupling, a narrow gap in r²SCAN+rVV10 of a compound of Sb, Te, Hg or Tl can be too wide as well as too narrow.", "With spin–orbit coupling a gap in r²SCAN+rVV10 is usually too narrow, so it needn't be nearer the real one than the gap without."], "caution": "Some of these results are doubtful; see the notes after them.", "structure": {"cell": {"a": 6.13, "b": 5.783, "c": 7.38, "beta": 106.09}, "sites": [["Tl", "2e", 0, 0.3345, 0.25], ["Hg", "2f", 0.5, 0.9605, 0.25], ["Au", "2b", 0.5, 0.5, 0], ["S", "4g", 0.2491, 0.1921, 0.954]], "relaxed_in": "r²SCAN+rVV10", "starting_structure": "a calculated one from the Alexandria database"}, "values": {"sites": {"Tl": {"Vzz_1e21_V_per_m2": 5.79, "asymmetry": 0.94}, "Hg": {"Vzz_1e21_V_per_m2": -17.2, "asymmetry": 0.96, "isotope": "201Hg", "quadrupole_coupling_size_MHz": 161, "highest_NQR_line_MHz": 92.1}, "Au": {"Vzz_1e21_V_per_m2": -54.8, "asymmetry": 0.12, "Vzz_axis": "towards a neighbouring S", "isotope": "197Au", "quadrupole_coupling_size_MHz": 725, "highest_NQR_line_MHz": 363}, "S": {"Vzz_1e21_V_per_m2": -4.67, "asymmetry": 0.75, "isotope": "33S", "quadrupole_coupling_size_MHz": 7.85, "highest_NQR_line_MHz": 4.28}}}, "ground_state": {"method": "r²SCAN+rVV10", "program": "dft", "energy_above_hull_meV_per_atom": 63, "magnetic_order": "none"}, "notes_on_the_results": {"notes": ["Among the atoms of Au, Vzz lies along 2 different directions.", "By Löwdin's projections in the DFT code, Au's d orbitals hold 9.64 electrons, and dxy + dx²−y² − (dxz + dyz)/2 − dz² is +0.25, with z along the axis of Vzz. These counts move charge from anions to cations, so they compare only between sites with like neighbours, and to about 0.03 electron. A positive imbalance makes Vzz more positive, but uneven p orbitals, which aren't counted, often outweigh it.", "The gradient at Au is less sure than the known error says. Those of linear gold(I) were 11 to 38% too small, and those of square-planar gold(III) up to 1.9 mm/s off, most of all where the measured one is near zero.", "Where the asymmetry is near 1, Vzz's sign and axis say little.", "The remaining notes are on the crystal's structure and ground state.", "The crystal's relaxation moved far from the starting structure."]}, "run_times": {"this_property": ["r²SCAN+rVV10 single point with electric field gradients (10 atoms, 160 k-points): 19 s on 4 vCPUs (Intel Xeon).", "r²SCAN+rVV10 single point (10 atoms, 160 k-points): 6 s on 16 vCPUs (AMD EPYC).", "Together these used 2.9 vCPU-minutes."]}}